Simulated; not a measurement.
{"formula": "ZnNi9O10", "space_group": "P-1", "property": "electric field gradients and quadrupole couplings", "method": {"name": "r²SCAN+U (U = 2.4 eV on Ni)", "program": "our DFT code", "known_error": "In our tests on 74 crystals, none a known magnet or with a U, 83 quadrupole couplings lay typically 10% from the measured ones, but small ones can be far off, and in four salts with nearly degenerate d orbitals Fe's Mössbauer splittings were mostly 1.6 to 3 times too large."}, "notes": ["The gradients are for atoms at rest. Vzz is the tensor's principal value of largest size. A coupling is the size of eQVzz/h, for the isotope's tabulated quadrupole moment Q (Stone, IAEA, INDC(NDS)-0833, 2021). A site's number counts its element's sites in the structure's order.", "The gradients are those of the magnetic state, whose order, uneven filling of the orbitals or slight distortion can give a site a gradient or an asymmetry that the structure's symmetry forbids. Where it makes a site's atoms differ, the largest is given. An NQR line leaves out the hyperfine field of that order, which would split it.", "The remaining notes are on the crystal's structure and ground state.", "In our tests on oxides of divalent Mn or Ni, the gap in r²SCAN with a U was mostly too narrow, by up to 1.8 eV.", "r²SCAN+U can choose the wrong magnetic order, or give one to a crystal that really has none."], "caution": "Some of these results are doubtful; see the notes after them.", "structure": {"cell": {"a": 5.137, "b": 5.924, "c": 6.625, "alpha": 102.82, "beta": 97.42, "gamma": 106.81}, "sites": [["Zn", "1a", 0, 0, 0], ["Ni", "1c", 0, 0.5, 0], ["Ni", "2i", 0.2002, 0.4004, 0.4005], ["Ni", "2i", 0.2008, 0.8998, 0.3998], ["Ni", "2i", 0.3988, 0.3, 0.7992], ["Ni", "2i", 0.3998, 0.7996, 0.7998], ["O", "2i", 0.0995, 0.4504, 0.7002], ["O", "2i", 0.1006, 0.9493, 0.6976], ["O", "2i", 0.3017, 0.3524, 0.101], ["O", "2i", 0.3025, 0.849, 0.1009], ["O", "2i", 0.5002, 0.7497, 0.5009]], "relaxed_in": "r²SCAN+U (U = 2.4 eV on Ni)", "starting_structure": "a calculated one from the Materials Project"}, "values": {"sites": {"Zn": {"Vzz_1e21_V_per_m2": -0.154, "asymmetry": 0.39, "Vzz_axis": "at 15° to its shortest bond (to O)", "isotope": "67Zn", "quadrupole_coupling_size_MHz": 0.453, "highest_NQR_line_MHz": 0.132}, "Ni1": {"Vzz_1e21_V_per_m2": 0.129, "asymmetry": 0.74, "isotope": "61Ni", "quadrupole_coupling_size_MHz": 0.505, "highest_NQR_line_MHz": 0.274}, "Ni2": {"Vzz_1e21_V_per_m2": -0.117, "asymmetry": 0.54, "isotope": "61Ni", "quadrupole_coupling_size_MHz": 0.458, "highest_NQR_line_MHz": 0.24}, "Ni3": {"Vzz_1e21_V_per_m2": -0.43, "asymmetry": 0.21, "isotope": "61Ni", "quadrupole_coupling_size_MHz": 1.7, "highest_NQR_line_MHz": 0.857}, "Ni4": {"Vzz_1e21_V_per_m2": 0.47, "asymmetry": 0.07, "isotope": "61Ni", "quadrupole_coupling_size_MHz": 1.83, "highest_NQR_line_MHz": 0.917}, "Ni5": {"Vzz_1e21_V_per_m2": -0.125, "asymmetry": 0.76, "isotope": "61Ni", "quadrupole_coupling_size_MHz": 0.489, "highest_NQR_line_MHz": 0.267}, "O1": {"Vzz_1e21_V_per_m2": -0.191, "asymmetry": 0.32, "isotope": "17O", "quadrupole_coupling_size_MHz": 0.118, "highest_NQR_line_MHz": 0.035}, "O2": {"Vzz_1e21_V_per_m2": -0.62, "asymmetry": 0.11, "isotope": "17O", "quadrupole_coupling_size_MHz": 0.386, "highest_NQR_line_MHz": 0.115}, "O3": {"Vzz_1e21_V_per_m2": -0.67, "asymmetry": 0.22, "isotope": "17O", "quadrupole_coupling_size_MHz": 0.413, "highest_NQR_line_MHz": 0.123}, "O4": {"Vzz_1e21_V_per_m2": -0.71, "asymmetry": 0.31, "isotope": "17O", "quadrupole_coupling_size_MHz": 0.442, "highest_NQR_line_MHz": 0.13}, "O5": {"Vzz_1e21_V_per_m2": -0.22, "asymmetry": 0.22, "isotope": "17O", "quadrupole_coupling_size_MHz": 0.139, "highest_NQR_line_MHz": 0.041}}}, "ground_state": {"method": "r²SCAN+U", "program": "our DFT code", "energy_above_hull_meV_per_atom": 13, "magnetic_order": "ferrimagnetic"}, "notes_on_the_results": {"notes": ["The gradient at Ni1, Ni2, Ni3, Ni4 and Ni5 is less sure than the known error says. In our repeats of gradients over 0.3 × 10²¹ V/m² that passed our other checks, our DFT code's and VASP's sizes differed by over a quarter at 17 of 48 sites of Ni and 12 of 44 of Ir, against 4% of all others."]}, "run_times": {"this_property": ["Our DFT code, r²SCAN+U single point with electric field gradients (20 atoms, 240 k-points, spin-polarised): 42 s on 16 vCPUs (AMD EPYC)."]}}